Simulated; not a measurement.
{"formula": "BaSrReN3", "space_group": "P6_3/mmc", "property": "Bader charges", "method": {"name": "r²SCAN, with Bader's analysis of the density", "program": "our DFT code", "known_error": "In our tests on over 100 crystals, our DFT code's and VASP's mean charges of an element differed by 0.01 e in the median, and by about 0.3 e at most, in perchlorates, where our DFT code's match a calculation with all the electrons."}, "notes": ["A Bader charge is not an oxidation state: in a salt it's usually smaller, and in an alloy it also counts how the atoms share the space.", "Our own script averages the atoms' charges, and gives any maximum of the density on a bond between two like atoms of a non-metal or metalloid to those atoms.", "The values leave out spin–orbit coupling.", "The remaining notes are on the crystal's structure and ground state.", "The gap in r²SCAN is typically 20 to 30% too narrow, by our tests."], "values": {"mean_charges_e": {"Ba": 1.47, "Sr": 1.58, "Re": 1.39, "N": -1.48}, "mean_basin_volumes_Å3": {"Ba": 28.1, "Sr": 17.5, "Re": 21.7, "N": 19.2}}, "structure": {"cell": {"a": 6.351, "c": 7.147}, "sites": [["Ba", "2c", "1/3", "2/3", 0.25], ["Sr", "2a", 0, 0, 0], ["Re", "2d", "1/3", "2/3", 0.75], ["N", "6h", 0.8289, 0.6578, 0.25]], "relaxed_in": "r²SCAN", "starting_structure": "a calculated one from the Alexandria database"}, "ground_state": {"method": "r²SCAN", "program": "our DFT code", "energy_above_hull_meV_per_atom": 0, "magnetic_order": "none"}, "run_times": {"this_property": ["Our DFT code, r²SCAN single point with Bader charges (12 atoms, 6×6×6 k-mesh): 26 s on 4 vCPUs (Intel Xeon)."]}}